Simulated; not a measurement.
{"formula": "Rb2Hg3S4", "space_group": "Ibam", "property": "point defect", "of": {"defect": "Hg on S's site"}, "method": {"name": "HSE06 supercell at one k-point, with the atoms held where r²SCAN+rVV10 left them after a search in PBEsol, and corrected for its size", "program": "VASP 6.6.1, with our DFT code for the band gap and the permittivities, and pydefect 0.10.1 for the correction"}, "notes": ["Charges from +2 to −4 were calculated, in a supercell of 54 atoms whose images lie 11.3 Å apart. There, at one mean-value k-point, away from Γ, VASP relaxed 21 defect structures with PBEsol, and then, with r²SCAN+rVV10, the best at each charge that the defect held. A relaxation stops, often at its first step in the second functional, once it is predicted to gain under 4 meV more in the first or 8 meV in the second, and that gain is counted. One that runs out of steps may have up to 50 meV left. The size correction (after Kumagai and Oba) uses a static permittivity of 9 to 28 by axis.", "VASP then ran HSE06 on seven of the defect's structures and on the perfect cell, with the atoms held. Those are the states that were stable in r²SCAN or might become so, and the hybrid hasn't tested any other charge. The valence-band top is the perfect cell's highest level, moved by r²SCAN's step from its k-point to the true top, and the gap of 2.7 eV is HSE06's by our DFT code. These values leave out spin–orbit coupling, which hardly changes the ground state's gap.", "Only the nearest neighbours are listed, so longer bonds may be left out.", "The remaining notes are on the crystal's structure and ground state.", "The gap in r²SCAN+rVV10 is typically 20 to 30% too narrow, by our tests."], "caution": "Some of these results are doubtful; see the notes after them.", "values": {"host_band_gap_eV": 2.73, "stable_charges": [2, 0, -2], "transition_levels": [{"charges": "+2/0", "above_valence_band_eV": 1.62, "below_conduction_band_eV": 1.1}, {"charges": "0/-2", "above_valence_band_eV": 2.3, "below_conduction_band_eV": 0.43}]}, "structure": {"cell": {"a": 6.2, "b": 11.28, "c": 14.029}, "sites": [["Rb", "8j", 0.2379, 0.3797, 0], ["Hg", "4a", 0, 0, 0.25], ["Hg", "8g", 0, 0.3435, 0.25], ["S", "16k", 0.2256, 0.1316, 0.1354]], "relaxed_in": "r²SCAN+rVV10", "starting_structure": "a calculated one from the Open Quantum Materials Database"}, "ground_state": {"method": "r²SCAN+rVV10", "program": "our DFT code", "energy_above_hull_meV_per_atom": 0, "magnetic_order": "none"}, "notes_on_the_results": {"notes": ["As the Fermi level rises through the gap, the defect's charge goes from +2 to 0, then −2. (+2/0) lies 1.62 eV above the valence-band top and 1.10 eV below the conduction-band bottom. It takes more than one electron at once (negative U), and there the charge +1 lies 0.12 eV higher. (0/−2) lies 2.30 eV above the valence-band top and 0.43 eV below the conduction-band bottom. It takes more than one electron at once (negative U), and there the charge −1 lies 0.26 eV higher.", "Counting from the valence-band top, the study from r²SCAN+rVV10's energies, in the same gap, has (+2/0) at 1.53 eV; (0/−2) at 2.21 eV; (−2/−4) at 2.70 eV.", "At a charge of −2, it has 1 S at 2.41 Å and 2 Hg at 2.62 to 2.74 Å, where S had 2 Hg at 2.36 to 2.60 Å, and lies 0.4 Å off the site, and one S atom has moved 1.2 Å towards the defect's site. At a charge of 0, it has 3 Hg at 2.96 to 3.22 Å, 4 Rb at 3.23 to 3.71 Å and 1 S at 3.43 Å, where S had 3 Hg at 2.36 to 3.20 Å and 4 Rb at 3.38 to 3.70 Å, and lies 0.6 Å off the site, and one Hg atom has moved 0.9 Å off its site. At a charge of +2, it has 4 Hg at 2.96 to 3.52 Å and 4 Rb at 3.60 to 3.95 Å, where S had 3 Hg at 2.36 to 3.20 Å and 4 Rb at 3.38 to 3.70 Å, and lies 0.3 Å off the site, and one Hg atom has moved 1.1 Å away from the defect's site.", "HSE06 often makes so wide a gap too narrow, by a few tenths of an eV or, in the widest, by over 2 eV, so levels may lie further from one edge or both than is given, and one just inside the true gap may be missed."], "on_the_method": {"known_error": "This sort of defect wasn't checked systematically, but donors' levels deeper than 0.1 eV were 0.3 eV from measured ones on average, and anion vacancies' 0.5 eV."}}, "run_times": {"this_property": ["Our DFT code, r²SCAN single point, 2 runs (18 atoms): 13 s (24 k-points) and 29 s (80 k-points) on 4 vCPUs (Intel Xeon).", "Our DFT code, r²SCAN single point with band energies, 2 runs (18 atoms, 24 k-points): 11 s (bands at 33 k-points) and 16 s (bands at 59 k-points) on 16 vCPUs (Intel Xeon).", "Our DFT code, r²SCAN single point with band energies (18 atoms, 45 k-points, bands at 4 k-points): 19 s on 4 vCPUs (Intel Xeon).", "Our DFT code, HSE06 single point with band energies (18 atoms, 24 k-points, bands at 2 k-points): 3.3 min on 16 vCPUs (Intel Xeon).", "Our DFT code, r²SCAN DFPT Γ-point phonons, permittivity and Born charges with their ground state (18 atoms, 45 k-points, further k-points of its own for the field's response): 2.4 min on 16 vCPUs (Intel Xeon).", "pydefect, finite-size charge corrections, 30 runs: 1 to 3 s each on 4 vCPUs (AMD EPYC), summing to 67 s.", "Its runs, timed or not, include those on the perfect crystal, and the semilocal search for the defect's structures."]}}